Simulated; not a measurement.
{"formula": "Rb2Mg(SO4)2·6H2O", "space_group": "P2_1/c", "property": "effective masses", "method": {"name": "r²SCAN without spin–orbit coupling or phonons, as the bare bands' conductivity masses, averaged over each edge's carriers at 300 K", "program": "The DFT code and BoltzTraP2 26.3.1", "known_error": "We have no test on bands as narrow as its holes', whose masses depend strongly on the functional, and whose real carriers often hop as small polarons, while in our tests the electrons' masses of 12 semiconductors were 8% off HSE06's."}, "notes": ["A carrier's mass is the harmonic mean over directions.", "The distance to the next band is the least at one k-point, among the states within 0.1 eV of the edge.", "A density-of-states mass gives the effective density of states at 300 K, and can lie under the conductivity mass where a band isn't parabolic.", "Values are capped at 50 mₑ. A heavier mass is only rough, and the interpolation's noise can make it far too light.", "Coordinates of k are in the reciprocal axes of the conventional cell.", "The remaining notes are on the crystal's structure and ground state.", "The gap in r²SCAN is typically 20 to 30% too narrow, by our tests."], "values": {"electron_mass_mₑ": 0.52, "electron_masses_by_direction_mₑ": {"at 3° from c": 0.51, "at 3° from the normal to the bc plane": 0.52, "along b": 0.54}, "electron_density_of_states_mass_mₑ": 0.52, "effective_density_of_conduction_states_at_300_K_per_cm3": 9.4e+18, "conduction_bottom_at": "Γ", "distance_to_the_next_conduction_band_eV": 0.84, "hole_mass_mₑ": "over 50", "hole_masses_by_direction_mₑ": {"at 22° from [101]": "over 50", "along b": "over 50", "along [10−1]": "over 50"}, "hole_density_of_states_mass_mₑ": 34, "effective_density_of_valence_states_at_300_K_per_cm3": 5e+21, "valence_top_at": "zone-boundary point k = (0.5, 0, −0.5)", "distance_to_the_next_valence_band_eV": 0.0}, "structure": {"cell": {"a": 6.225, "b": 12.394, "c": 9.177, "beta": 105.71}, "sites": [["Rb", "4e", 0.3431, 0.1512, 0.629], ["Mg", "2a", 0, 0, 0], ["H", "4e", 0.0129, 0.6868, 0.6485], ["H", "4e", 0.0755, 0.5975, 0.7729], ["H", "4e", 0.087, 0.1272, 0.2426], ["H", "4e", 0.3191, 0.0933, 0.2155], ["H", "4e", 0.3269, 0.6427, 0.5257], ["H", "4e", 0.3417, 0.5602, 0.4011], ["S", "4e", 0.2726, 0.6384, 0.0975], ["O", "4e", 0.0169, 0.1113, 0.8307], ["O", "4e", 0.0601, 0.6765, 0.1249], ["O", "4e", 0.1625, 0.1105, 0.1647], ["O", "4e", 0.2268, 0.5748, 0.9564], ["O", "4e", 0.2955, 0.5673, 0.4945], ["O", "4e", 0.3945, 0.5688, 0.2253], ["O", "4e", 0.4162, 0.7324, 0.0887]], "relaxed_in": "r²SCAN", "starting_structure": "a calculated one from the Materials Project"}, "ground_state": {"method": "r²SCAN", "program": "dft", "energy_above_hull_meV_per_atom": 0, "magnetic_order": "none"}, "notes_on_the_results": {"notes": ["The valence band comes within 0.02 eV of its top at Γ too.", "Holes, whose edge lies at the zone-boundary point k = (0.5, 0, −0.5): 160 mₑ at 22° from [101], 170 along b and 210 along [10−1], with a harmonic mean of 170. Their band comes within 0.02 eV of that edge at Γ, where the gap counts as direct. Their density-of-states mass, with all bands and valleys, is 33.9 mₑ. Two bands meet at the edge, to within 5 meV.", "The interpolation failed our checks on a uniform k-mesh of 90 points, so these masses are from one of 210, with any finer points near the band edges."]}, "run_times": {"this_property": ["r²SCAN single point with band energies, 13 runs (62 atoms, 12 k-points): from 8 s (bands at 1 k-point) to 88 s (bands at 453 k-points) on 16 vCPUs, summing to 10 min.", "BoltzTraP2, band interpolation and Boltzmann transport (62 atoms, 14 bands, 330 irreducible k-points): 13 s on 4 vCPUs (Intel Xeon).", "BoltzTraP2, band interpolation and Boltzmann transport (62 atoms, 14 bands, 823 irreducible k-points): 35 s on 32 vCPUs (AMD EPYC).", "Together these used 3.0 vCPU-hours."]}}